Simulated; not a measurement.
{"formula": "Sr8Ag2P", "space_group": "C2/m", "property": "plasma frequency and Fermi velocity", "method": {"name": "r²SCAN+rVV10", "program": "The DFT code and BoltzTraP2 26.3.1", "known_error": "In our tests on 28 metals, its plasma frequencies missed the measured ones by 13% in the median and were mostly too high, most of all in the magnets Fe and FeSn, at 1.7 and 2.6 times the measured."}, "notes": ["BoltzTraP2 interpolated the bands from 2414 irreducible k-points. The sums over the Fermi surface are at 300 K, without spin–orbit coupling. The plasma frequency is Drude's, unscreened. All electrons are taken to have one mean free path λ, which isn't calculated. Correlations that make electrons heavier are left out.", "These are the figures of the magnetic order that is given, and can change much with that order."], "caution": "The crystal's structure or ground state is in some doubt; see the notes after the results.", "values": {"plasma_frequency_eV": 1.51, "rms_fermi_velocity_1e5_m_per_s": 2.61, "resistivity_times_mean_free_path_1e-16_ohm_m2": 61.7, "lowest_plasma_frequency_eV": 1.21, "highest_plasma_frequency_eV": 1.74, "resistivity_times_mean_free_path_along_best_axis_1e-16_ohm_m2": 52.1, "resistivity_times_mean_free_path_along_worst_axis_1e-16_ohm_m2": 86.7, "spin_polarisation_of_current_percent": -26}, "structure": {"cell": {"a": 14.708, "b": 8.03, "c": 8.296, "beta": 90.51}, "sites": [["Sr", "4i", 0.1976, 0, 0.1099], ["Sr", "4i", 0.2964, 0, 0.6011], ["Sr", "8j", 0.0407, 0.2504, 0.7516], ["Ag", "4i", 0.0943, 0, 0.4578], ["P", "2a", 0, 0, 0]], "relaxed_in": "r²SCAN+rVV10", "starting_structure": "a calculated one from the Alexandria database"}, "ground_state": {"method": "r²SCAN+rVV10", "program": "dft", "energy_above_hull_meV_per_atom": 90, "magnetic_order": "ferromagnetic", "kind_of_order_is_decided_in_this_method": false}, "notes_on_the_results": {"notes": ["The plasma frequency is 1.74 eV along b, 1.54 along c and 1.21 along a, with a root mean square of 1.51.", "The resistivity times λ is 52.1 × 10⁻¹⁶ Ω m² along b, 55.9 along c and 86.7 along a, with a harmonic mean of 61.7.", "The mean plasma frequency is 0.92 eV for the majority spin and 1.20 eV for the minority spin, which add in squares. In these sums the two spins have 0.23 and 0.34 states per eV and atom, with root-mean-square velocities of 2.50 and 2.68 × 10⁵ m/s. With one relaxation time, the current's spin polarisation is 26%, in favour of the minority spin.", "The remaining notes are on the crystal's structure and ground state.", "The magnetic order is undecided, since no order with opposed spins was tried. DFT often gives a metal weak moments that the real one lacks, so this one's may not be real."]}, "run_times": {"this_property": ["r²SCAN+rVV10 single point with band energies, 12 runs (11 atoms, 200 k-points, spin-polarised): from 38 s (bands at 46 k-points) to 1.8 min (bands at 804 k-points) on 16 vCPUs (AMD EPYC), summing to 15 min.", "BoltzTraP2, band interpolation and Boltzmann transport, 5 runs (11 atoms, 14 bands): from 3 s (46 irreducible k-points) to 31 s (2,414 irreducible k-points) on 4 vCPUs (AMD EPYC), summing to 48 s.", "Together these used 4.2 vCPU-hours."]}}